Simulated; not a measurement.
{"formula": "Y2MgAl2", "space_group": "P4/mbm", "property": "Bader charges", "method": {"name": "r²SCAN, with Bader's analysis of the density", "program": "our DFT code", "known_error": "In our tests on over 100 crystals, our DFT code's and VASP's mean charges of an element differed by 0.01 e in the median, and by about 0.3 e at most, in perchlorates, where our DFT code's match a calculation with all the electrons."}, "notes": ["A Bader charge is not an oxidation state: in a salt it's usually smaller, and in an alloy it also counts how the atoms share the space.", "Our own script averages the atoms' charges, and gives any maximum of the density on a bond between two like atoms of a non-metal or metalloid to those atoms.", "Electrons between the atoms, as in an electride, count as an atom's unless the density has a maximum there."], "values": {"mean_charges_e": {"Y": 1.45, "Mg": 1.07, "Al": -1.98}, "mean_basin_volumes_Å3": {"Y": 18.9, "Mg": 12.4, "Al": 36.2}}, "structure": {"cell": {"a": 7.416, "c": 4.462}, "sites": [["Y", "4g", 0.1705, 0.6705, 0], ["Mg", "2b", 0, 0, 0.5], ["Al", "4h", 0.374, 0.874, 0.5]], "relaxed_in": "r²SCAN", "starting_structure": "a calculated one from the Alexandria database"}, "ground_state": {"method": "r²SCAN", "program": "our DFT code", "energy_above_hull_meV_per_atom": 14, "magnetic_order": "none"}, "run_times": {"this_property": ["Our DFT code, r²SCAN single point with Bader charges (10 atoms, 350 k-points): 23 s on 4 vCPUs (AMD EPYC)."]}}